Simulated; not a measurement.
{"material": "WTeS on MoSe₂", "family": "stacked monolayers of transition-metal dichalcogenides", "design": {"first": "MoSe2", "second": "WTeS"}, "what": "The band offsets of one monolayer on another. The barrier for an electron is the second sheet's conduction edge less the first's, and for a hole the first's valence edge less the second's. Where a sheet's two faces are of different elements, the one named last faces the other sheet. A polar sheet's free structure may be given either way up. No sheet's stability was tested. Structures are Cartesian, in Å.", "method": "Each free sheet is relaxed in r²SCAN+rVV10 within its structure type, after a rough relaxation in PBEsol. Its band edges against the vacuum are HSE06's, with r²SCAN's shift by spin–orbit coupling. A slightly strained common cell, relaxed in r²SCAN+rVV10, adds the dipole that joining makes. It stands for a twisted or incommensurate stack, on which the spacing and binding depend. The sheets' mixing of states and screening of each other are left out, as are excitons, and an alloy is one ordered cell. All is in VASP, without spin polarisation.", "check_against_measurements": {"summary": "Five measured barriers for electrons, all between dichalcogenides of Mo, W or Pt, were missed by 0.07 eV on average, and the difference between two that share a sheet by 0.13 eV, against 0.29 for predicting no change. Three are differences of excitons' energies that neglect their binding, so are probably too small (Baranowski 2017, Catanzaro 2023, Zhao 2024), one is converted from a valence offset (Li 2021, with Goryca 2019's gaps), and the only one from tunnelling spectra was missed by 0.26 eV (Zhang 2025). No polar sheet, no sheet of Zr, Hf or Pd, and no gap or binding energy was checked.", "properties": {"barrier for electrons": {"bar": "missed, with only five measured junctions and four independent changes, where it asks for six of each (their error in a change was 0.13 eV, against 0.29 for predicting none)", "least_change_taken_as_resolved": "0.3 eV"}}, "failed": {"barrier for holes": "an error in a change of 1.12 eV, against a bar of 0.35 and 1.07 for predicting no change, mostly through three doubtful measurements among nine"}}, "first": {"name": "MoSe2", "formula": "MoSe2", "structure_type": "trigonal prisms, like MoS₂", "edges_against_the_facing_vacuum_eV": {"r2SCAN": {"valence": -5.551, "conduction": -3.987}, "HSE06": {"valence": -5.744, "conduction": -3.84}, "HSE06_with_spin_orbit_shift": {"valence": -5.643, "conduction": -3.849}}, "edges_in_this_cell's_zone": ["K", "K"], "gap_eV": 1.795, "least_direct_gap_eV": 1.795, "vacuum_rise_from_far_to_facing_side_eV": 0.0, "before_relaxing": {"symbols": ["Se", "Mo", "Se"], "cell": [[3.3536, 0.0, 0.0], [-1.6768, 2.904303, 0.0], [0.0, 0.0, 17.349461]], "positions": [[-0.0, 1.936202, 7.0], [0.0, 0.0, 8.674731], [-0.0, 1.936202, 10.349461]]}, "relaxed": {"symbols": ["Se", "Mo", "Se"], "cell": [[3.307754, 0.0, 0.0], [-1.653877, 2.864599, 0.0], [0.0, 0.0, 17.318361]], "positions": [[-0.0, 1.909733, 7.0], [-0.0, 0.0, 8.65918], [-0.0, 1.909733, 10.318361]]}}, "second": {"name": "WTeS", "formula": "WTeS", "structure_type": "trigonal prisms, like MoS₂", "edges_against_the_facing_vacuum_eV": {"r2SCAN": {"valence": -5.868, "conduction": -4.512}, "HSE06": {"valence": -6.12, "conduction": -4.383}, "HSE06_with_spin_orbit_shift": {"valence": -6.078, "conduction": -4.428}}, "edges_in_this_cell's_zone": ["0.06 Å⁻¹ from Γ", "K"], "gap_eV": 1.649, "least_direct_gap_eV": 1.746, "vacuum_rise_from_far_to_facing_side_eV": 1.481, "before_relaxing": {"symbols": ["S", "W", "Te"], "cell": [[3.1702, 0.0, 0.0], [-1.5851, 2.745474, 0.0], [0.0, 0.0, 17.635568]], "positions": [[0.0, 1.830316, 7.0], [0.0, 0.0, 8.583144], [0.0, 1.830316, 10.635568]]}, "relaxed": {"symbols": ["S", "W", "Te"], "cell": [[3.349885, 0.0, 0.0], [-1.674943, 2.901086, 0.0], [0.0, 0.0, 17.371237]], "positions": [[-0.0, 1.934057, 7.0], [-0.0, 0.0, 8.476005], [-0.0, 1.934057, 10.371237]]}}, "alignment": "type II, with electrons in WTeS and holes in MoSe₂, 1.26 eV apart", "barriers_from_first_into_second_eV": {"electron": -0.536, "hole": 0.39}, "stack": {"principal_strains": [[0.0064, 0.0064], [-0.0063, -0.0063]], "spacing_A": 3.433, "rigid_binding_meV_per_A2": 17.6, "rise_of_second_sheet_by_the_dipole_eV": 0.044, "before_relaxing": {"symbols": ["Se", "Mo", "Se", "Se", "Mo", "Se", "Se", "Mo", "Se", "Se", "Mo", "Se", "Se", "Mo", "Se", "Se", "Mo", "Se", "Se", "Mo", "Se", "S", "W", "Te", "S", "W", "Te", "S", "W", "Te", "S", "W", "Te", "S", "W", "Te", "S", "W", "Te", "S", "W", "Te"], "cell": [[8.807405, 0.0, 0.0], [4.403703, 7.627437, 0.0], [0.0, 0.0, 24.028598]], "positions": [[8.807405, 5.084958, 7.0], [10.694706, 5.448169, 8.65918], [8.807405, 5.084958, 10.318361], [6.291003, 2.90569, 7.0], [8.178305, 3.268902, 8.65918], [6.291003, 2.90569, 10.318361], [3.774602, 0.726423, 7.0], [5.661903, 1.089634, 8.65918], [3.774602, 0.726423, 10.318361], [5.661903, 6.174592, 7.0], [7.549205, 6.537803, 8.65918], [5.661903, 6.174592, 10.318361], [3.145502, 3.995324, 7.0], [5.032803, 4.358535, 8.65918], [3.145502, 3.995324, 10.318361], [9.436505, 1.816056, 7.0], [2.516402, 2.179268, 8.65918], [9.436505, 1.816056, 10.318361], [11.323806, 7.264226, 7.0], [0.0, 0.0, 8.65918], [11.323806, 7.264226, 10.318361], [9.117405, 5.254959, 13.657361], [10.375606, 6.707803, 15.133366], [9.117405, 5.254959, 17.028598], [8.488305, 1.986057, 13.657361], [9.746505, 3.438902, 15.133366], [8.488305, 1.986057, 17.028598], [5.971903, 4.165325, 13.657361], [7.230104, 5.618169, 15.133366], [5.971903, 4.165325, 17.028598], [5.342803, 0.896423, 13.657361], [6.601004, 2.349268, 15.133366], [5.342803, 0.896423, 17.028598], [2.826402, 3.075691, 13.657361], [4.084602, 4.528535, 15.133366], [2.826402, 3.075691, 17.028598], [6.601004, 7.434226, 13.657361], [3.455502, 1.259634, 15.133366], [6.601004, 7.434226, 17.028598], [12.262907, 6.344592, 13.657361], [0.31, 0.17, 15.133366], [12.262907, 6.344592, 17.028598]]}, "relaxed": {"symbols": ["Se", "Mo", "Se", "Se", "Mo", "Se", "Se", "Mo", "Se", "Se", "Mo", "Se", "Se", "Mo", "Se", "Se", "Mo", "Se", "Se", "Mo", "Se", "S", "W", "Te", "S", "W", "Te", "S", "W", "Te", "S", "W", "Te", "S", "W", "Te", "S", "W", "Te", "S", "W", "Te"], "cell": [[8.807405, 0.0, 0.0], [4.403703, 7.627437, 0.0], [0.0, 0.0, 24.125844]], "positions": [[8.807396, 5.08496, 7.000427], [10.694815, 5.44896, 8.651366], [8.805064, 5.083642, 10.298], [6.291123, 2.90575, 7.000094], [8.178349, 3.267641, 8.65109], [6.291616, 2.902289, 10.30633], [3.774463, 0.726439, 7.000159], [5.661368, 1.089449, 8.651383], [3.774311, 0.726911, 10.307486], [5.66187, 6.174768, 7.000291], [7.54806, 6.538368, 8.651867], [5.66132, 6.172715, 10.30753], [3.145562, 3.995473, 7.0], [5.033636, 4.358549, 8.652072], [3.146801, 3.998785, 10.303421], [9.436468, 1.815913, 7.000057], [2.517257, 2.179854, 8.651556], [9.441046, 1.816169, 10.303237], [11.324009, 7.264081, 7.000189], [1e-06, -0.000391, 8.653095], [11.320831, 7.266723, 10.306145], [9.11999, 5.256134, 13.745682], [10.376994, 6.70871, 15.221332], [9.117434, 5.254837, 17.125844], [8.483437, 1.987163, 13.738508], [9.746632, 3.437639, 15.221072], [8.488622, 1.98622, 17.125738], [5.971306, 4.166297, 13.735682], [7.229316, 5.619099, 15.22054], [5.971932, 4.165746, 17.125379], [5.343874, 0.896956, 13.734245], [6.599809, 2.349744, 15.221571], [5.342822, 0.896405, 17.125595], [2.82599, 3.071676, 13.738994], [4.084222, 4.528479, 15.220477], [2.826295, 3.075883, 17.125555], [6.601945, 7.436114, 13.734473], [3.456042, 1.258319, 15.221401], [6.600989, 7.433933, 17.125349], [12.264136, 6.342768, 13.736067], [0.309803, 0.170021, 15.21998], [12.262598, 6.344518, 17.125326]]}}, "run_times": ["r²SCAN+rVV10 relaxation of a free sheet in VASP, on 10×10 k-points, 2 runs (3 atoms): 247 to 293 s each on 16 vCPUs (Intel Xeon).", "r²SCAN and HSE06 bands of a free sheet in VASP, on 18×18 k-points, 2 runs (3 atoms): 258 to 421 s each on 16 vCPUs (AMD EPYC, Intel Xeon).", "r²SCAN bands of a free sheet with spin–orbit coupling in VASP, on 36×36 k-points, 2 runs (3 atoms): 406 to 449 s each on 16 vCPUs (Intel Xeon).", "r²SCAN+rVV10 search for the stack's spacing in VASP, on 3×3 k-points (42 atoms): 1,184 s on 16 vCPUs (Intel Xeon).", "r²SCAN+rVV10 relaxation of the stack in VASP, on 3×3 k-points (42 atoms): 1,101 s on 16 vCPUs (Intel Xeon).", "r²SCAN+rVV10 energy and dipole of the stack in VASP, on 3×3 k-points (42 atoms): 717 s on 16 vCPUs (Intel Xeon).", "r²SCAN+rVV10 energy and dipole of the stack's lower sheet in VASP, on 3×3 k-points (21 atoms): 368 s on 16 vCPUs (AMD EPYC).", "r²SCAN+rVV10 energy and dipole of the stack's upper sheet in VASP, on 3×3 k-points (21 atoms): 416 s on 16 vCPUs (AMD EPYC)."]}